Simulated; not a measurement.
{"formula": "Na2LiPt2O6", "space_group": "C2/m", "property": "plasma frequency and Fermi velocity", "method": {"name": "r²SCAN", "program": "The DFT code and BoltzTraP2 26.3.1", "known_error": "In our tests on 28 metals, its plasma frequencies missed the measured ones by 13% in the median and were mostly too high, most of all in the magnets Fe and FeSn, at 1.7 and 2.6 times the measured."}, "notes": ["BoltzTraP2 interpolated the bands from 1162 irreducible k-points. The sums over the Fermi surface are at 300 K, without spin–orbit coupling. The plasma frequency is Drude's, unscreened. All electrons are taken to have one mean free path λ, which isn't calculated. Correlations that make electrons heavier are left out.", "These are the figures of the magnetic order that is given, and can change much with that order.", "The remaining notes are on the crystal's structure and ground state.", "Without a U, r²SCAN can turn an insulating oxide or halide with moments into a metal.", "r²SCAN can give a metal moments that are too large, or that the real one lacks, and can choose the wrong order."], "caution": "The crystal's structure or ground state is in some doubt; see the notes after the results.", "structure": {"cell": {"a": 5.19, "b": 9.286, "c": 5.573, "beta": 106.67}, "sites": [["Na", "4g", 0, 0.1578, 0], ["Li", "2c", 0, 0, 0.5], ["Pt", "4h", 0, 0.3365, 0.5], ["O", "4i", 0.2862, 0, 0.3037], ["O", "8j", 0.2332, 0.1794, 0.697]], "relaxed_in": "r²SCAN", "starting_structure": "a calculated one from the Alexandria database"}, "values": {"plasma_frequency_eV": 1.13, "rms_fermi_velocity_1e5_m_per_s": 1.06, "resistivity_times_mean_free_path_1e-16_ohm_m2": 45.2, "lowest_plasma_frequency_eV": 0.47, "highest_plasma_frequency_eV": 1.44, "resistivity_times_mean_free_path_along_best_axis_1e-16_ohm_m2": 28.9, "resistivity_times_mean_free_path_along_worst_axis_1e-16_ohm_m2": 172, "spin_polarisation_of_current_percent": -84}, "ground_state": {"method": "r²SCAN", "program": "dft", "energy_above_hull_meV_per_atom": 26, "magnetic_order": "ferromagnetic", "kind_of_order_is_decided_in_this_method": false}, "notes_on_the_results": {"notes": ["The plasma frequency is 1.44 eV at 3° from a, 1.24 along b and 0.47 at 3° from the normal to the ab plane, with a root mean square of 1.13.", "The resistivity times λ is 28.9 × 10⁻¹⁶ Ω m² at 3° from a, 38.6 along b and 172 at 3° from the normal to the ab plane, with a harmonic mean of 45.2.", "The mean plasma frequency is 0.32 eV for the majority spin and 1.09 eV for the minority spin, which add in squares. In these sums the two spins have 0.04 and 0.47 states per eV and atom, with root-mean-square velocities of 1.09 and 1.06 × 10⁵ m/s. With one relaxation time, the current's spin polarisation is 84%, in favour of the minority spin.", "The remaining notes are on the crystal's structure and ground state.", "The magnetic order is undecided, since the lowest states are too close to rank with confidence.", "The ground state's Fermi level lies about 0.5 eV below a gap of about 2.0 eV, with 1 hole between them for every 11 atoms.", "The moments vanish in a run with spin–orbit coupling, so the magnetic order that is given may exist only without it."]}, "run_times": {"this_property": ["r²SCAN single point with band energies, 6 runs (11 atoms, 800 k-points, spin-polarised): from 13 s (bands at 504 k-points) to 68 s (bands at 581 k-points) on 16 vCPUs, summing to 4.4 min.", "BoltzTraP2, band interpolation and Boltzmann transport, 3 runs (11 atoms, 8 bands): from 4 s (159 irreducible k-points) to 10 s (1,162 irreducible k-points) on 4 vCPUs (AMD EPYC), summing to 18 s.", "Together these used 71 vCPU-minutes."]}}